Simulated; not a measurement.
{"formula": "SrBi2InO6", "space_group": "R3", "property": "electric field gradients and quadrupole couplings", "method": {"name": "r²SCAN", "program": "dft", "known_error": "In our tests on 74 crystals, none a known magnet or with a U, 83 quadrupole couplings lay typically 10% from the measured ones, but small ones can be far off, and in four salts with nearly degenerate d orbitals Fe's Mössbauer splittings were mostly 1.6 to 3 times too large."}, "notes": ["The gradients are for atoms at rest. Vzz is the tensor's principal value of largest size. A coupling is the size of eQVzz/h, for the isotope's tabulated quadrupole moment Q (Stone, IAEA, INDC(NDS)-0833, 2021, and for Bi arXiv:2503.19488). A site's number counts its element's sites in the structure's order. The gradients are calculated with harder PAW data than usual, which can change the gradients at elements other than Bi by about a tenth.", "Spin–orbit coupling is left out, which can move the gradients at and beside Bi and In. In our tests it moved some heavy elements' by next to nothing, and Bi's in Bi₂Se₃ by over half.", "The gradients are those of the magnetic state, whose order, uneven filling of the orbitals or slight distortion can give a site a gradient or an asymmetry that the structure's symmetry forbids. Where it makes a site's atoms differ, the largest is given. An NQR line leaves out the hyperfine field of that order, which would split it.", "The remaining notes are on the crystal's structure and ground state.", "Without a U, r²SCAN can turn an insulating oxide or halide with moments into a metal.", "r²SCAN can give a metal moments that are too large, or that the real one lacks, and can choose the wrong order."], "caution": "Some of these results are doubtful; see the notes after them.", "values": {"sites": {"Sr": {"Vzz_1e21_V_per_m2": 5.97, "asymmetry": 0.0, "isotope": "87Sr", "quadrupole_coupling_size_MHz": 44.0, "highest_NQR_line_MHz": 7.34}, "Bi1": {"Vzz_1e21_V_per_m2": 5.17, "asymmetry": 0.0, "Vzz_axis": "along c", "isotope": "209Bi", "quadrupole_coupling_size_MHz": 52.7, "highest_NQR_line_MHz": 8.78}, "Bi2": {"Vzz_1e21_V_per_m2": -4.38, "asymmetry": 0.0, "Vzz_axis": "along c", "isotope": "209Bi", "quadrupole_coupling_size_MHz": 44.7, "highest_NQR_line_MHz": 7.46}, "In": {"Vzz_1e21_V_per_m2": 3.93, "asymmetry": 0.0, "isotope": "115In", "quadrupole_coupling_size_MHz": 73.3, "highest_NQR_line_MHz": 12.2}, "O1": {"Vzz_1e21_V_per_m2": -6.07, "asymmetry": 0.36, "isotope": "17O", "quadrupole_coupling_size_MHz": 3.75, "highest_NQR_line_MHz": 1.1}, "O2": {"Vzz_1e21_V_per_m2": 7.38, "asymmetry": 0.67, "isotope": "17O", "quadrupole_coupling_size_MHz": 4.57, "highest_NQR_line_MHz": 1.28}}}, "structure": {"cell": {"a": 5.886, "c": 15.509}, "sites": [["Sr", "3a", 0, 0, 0], ["Bi", "3a", 0, 0, 0.2192], ["Bi", "3a", 0, 0, 0.7275], ["In", "3a", 0, 0, 0.5161], ["O", "9b", 0.0238, 0.3128, 0.1243], ["O", "9b", 0.0791, 0.7069, 0.2838]], "relaxed_in": "r²SCAN", "starting_structure": "a calculated one from the Alexandria database"}, "ground_state": {"method": "r²SCAN", "program": "dft", "energy_above_hull_meV_per_atom": 106, "magnetic_order": "ferromagnetic", "kind_of_order_is_decided_in_this_method": false}, "notes_on_the_results": {"notes": ["By Löwdin's projections, Bi1's p orbital along the axis of Vzz holds 0.55 electrons, and the two across it 0.55 each on average; Bi2's p orbital along the axis of Vzz holds 0.55 electrons, and the two across it 0.53 each on average. These counts move charge from anions to cations, so they compare only between sites with like neighbours, and to about 0.03 electron. In our tests an imbalance of under 0.2 electron followed the gradient poorly.", "At Sr, In, O1 and O2, a coarser mesh of k-points may change the gradient by up to a quarter, or by 0.04 × 10²¹ V/m² where it is small.", "The remaining notes are on the crystal's structure and ground state.", "The magnetic order is undecided, since no order with opposed spins was tried.", "By the formula's charges, its Bi has a partly filled s shell, so in the real crystal those ions may split into two valences, and have no moments. In our tests the lowest forms of BaBiO₃, SrBiO₃ and BiO₂ had two Bi sites and no moments."]}, "run_times": {"this_property": ["r²SCAN single point with electric field gradients, 2 runs (10 atoms, spin-polarised, 800 eV cutoff): 2.4 min (11×11×11 k-mesh) and 4.0 min (14×14×14 k-mesh) on 16 vCPUs (AMD EPYC).", "r²SCAN single point (10 atoms, 9×9×9 k-mesh, spin-polarised): 40 s on 16 vCPUs (AMD EPYC).", "Together these used 1.9 vCPU-hours."]}}